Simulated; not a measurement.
{"formula": "Ba3Y2F12", "space_group": "P4/mbm", "property": "electronic permittivity and Born charges", "method": {"name": "HSE06 perturbation theory, with the ions held, on the structure from r²SCAN", "program": "dft", "known_error": "In our tests of HSE06 on 19 crystals without moments, the electronic permittivity was typically 2% from the measured one, and at worst 35% too low."}, "notes": ["The indices and the reflectance, at normal incidence, hold well below the gap and above the vibrations, and the polarisability is by Clausius and Mossotti's relation. A single permittivity is a mean over directions, and the single index and the reflectance follow from the mean electronic permittivity. The principal indices are listed lowest first, and the birefringence is their spread.", "Tensors have x along a and y in the plane of a and b, and a Born tensor is that of the atom at its site's listed position, with a row for each direction of the field. An element's sites are numbered in the structure's order.", "The structure's stability wasn't tested in HSE06.", "The remaining notes are on the crystal's structure and ground state.", "The gap of a halide in r²SCAN is typically 25 to 35% too narrow, by our tests."], "structure": {"cell": {"a": 9.624, "c": 5.755}, "sites": [["Ba", "2a", 0, 0, 0], ["Ba", "4h", 0.1785, 0.6785, 0.5], ["Y", "4g", 0.3661, 0.8661, 0], ["F", "4f", 0, 0.5, 0.2332], ["F", "4g", 0.198, 0.698, 0], ["F", "16l", 0.0608, 0.2189, 0.2622]], "relaxed_in": "r²SCAN", "starting_structure": "a calculated one from the Materials Project"}, "values": {"electronic_permittivity": 2.33, "refractive_index": 1.53, "principal_refractive_indices": [1.525, 1.525, 1.527], "birefringence": 0.002, "reflectance_below_the_gap": 0.043, "electronic_polarisability_Å3_per_formula_unit": 19.5, "electronic_permittivity_tensor": [[2.33, 0, 0], [0, 2.33, 0], [0, 0, 2.33]], "born_charges_e": [{"site": "Ba1", "mean": 2.62, "tensor": [[2.81, 0.02, 0], [-0.02, 2.81, 0], [0, 0, 2.25]]}, {"site": "Ba2", "mean": 2.67, "tensor": [[2.54, 0.03, 0], [0.03, 2.54, 0], [0, 0, 2.93]]}, {"site": "Y", "mean": 3.51, "tensor": [[3.55, 0.04, 0], [0.04, 3.55, 0], [0, 0, 3.44]]}, {"site": "F1", "mean": -1.24, "tensor": [[-1.27, 0.21, 0], [0.21, -1.27, 0], [0, 0, -1.17]]}, {"site": "F2", "mean": -1.25, "tensor": [[-1.25, -0.29, 0], [-0.29, -1.25, 0], [0, 0, -1.24]]}, {"site": "F3", "mean": -1.25, "tensor": [[-1.2, -0.12, 0.1], [-0.1, -1.28, 0.07], [0.1, 0.09, -1.27]]}]}, "ground_state": {"method": "r²SCAN", "program": "dft", "energy_above_hull_meV_per_atom": 30, "magnetic_order": "none"}, "run_times": {"this_property": ["HSE06 single point (34 atoms, 8 k-points): 32 s on 16 vCPUs (Intel Xeon).", "HSE06 DFPT permittivity and Born charges with their ground state (34 atoms, 8 k-points, further k-points of its own for the field's response): 83 s on 32 vCPUs (Intel Xeon).", "Together these used 53 vCPU-minutes."]}}